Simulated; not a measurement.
{"formula": "RbSiH5", "space_group": "Ima2", "property": "effective masses", "method": {"name": "r²SCAN without spin–orbit coupling or phonons, as the bare bands' conductivity masses, averaged over each edge's carriers at 300 K", "program": "The DFT code and BoltzTraP2 26.3.1", "known_error": "In our tests against HSE06 with spin–orbit coupling, r²SCAN's mean masses were 8% off for the electrons of 12 semiconductors and 13% off for the holes of nine, which were mostly too light."}, "notes": ["A carrier's mass is the harmonic mean over directions.", "The distance to the next band is the least at one k-point, among the states within 0.1 eV of the edge.", "Coordinates of k are in the reciprocal axes of the conventional cell.", "The remaining notes are on the crystal's structure and ground state.", "The gap in r²SCAN is typically 20 to 30% too narrow, by our tests."], "values": {"electron_mass_mₑ": 0.5, "electron_masses_by_direction_mₑ": {"along c": 0.46, "along a": 0.46, "along b": 0.59}, "electron_density_of_states_mass_mₑ": 0.49, "effective_density_of_conduction_states_at_300_K_per_cm3": 8.5e+18, "conduction_bottom_at": "zone-boundary point k = (1, 0, 0)", "distance_to_the_next_conduction_band_eV": 1.91, "hole_mass_mₑ": 1.3, "hole_masses_by_direction_mₑ": {"along b": 1.2, "along a": 1.3, "along c": 1.5}, "hole_density_of_states_mass_mₑ": 2.1, "effective_density_of_valence_states_at_300_K_per_cm3": 7.4e+19, "valence_top_at": "near k = (0, 0, 0.56)", "distance_to_the_next_valence_band_eV": 0.34}, "structure": {"cell": {"a": 9.576, "b": 7.783, "c": 5.07}, "sites": [["Rb", "4a", 0, 0, 0], ["Si", "4b", 0.25, 0.0985, 0.4921], ["H", "4b", 0.25, 0.2276, 0.2063], ["H", "4b", 0.25, 0.5159, 0.2398], ["H", "4b", 0.25, 0.5536, 0.795], ["H", "8c", 0.0897, 0.1297, 0.4867]], "relaxed_in": "r²SCAN", "starting_structure": "a calculated one from the Alexandria database"}, "ground_state": {"method": "r²SCAN", "program": "dft", "energy_above_hull_meV_per_atom": 38, "magnetic_order": "none"}, "run_times": {"this_property": ["r²SCAN single point with band energies, 2 runs (14 atoms, 45 k-points): 8 s (bands at 17 k-points) and 10 s (bands at 54 k-points) on 4 vCPUs (Intel Xeon).", "r²SCAN single point with band energies, 4 runs (14 atoms, 45 k-points): from 6 s (bands at 320 k-points) to 13 s (bands at 263 k-points) on 16 vCPUs (Intel Xeon), summing to 38 s.", "BoltzTraP2, band interpolation and Boltzmann transport (14 atoms, 3 bands, 537 irreducible k-points): 23 s on 4 vCPUs (AMD EPYC).", "Together these used 13 vCPU-minutes."]}}